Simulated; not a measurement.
{"fragment": "MoO2Br2", "formula": "MoO2Br2", "covered_by": "O*, 15 in the cell, or 12.1 a nm²", "face": "tetragonal MoSi₂(112)", "about": "Part of a network of reactions for the thermal atomic layer deposition of MoSi2 on itself. The slab was cut from the crystal at rev-vdW-DF2's lattice (a = 3.215, c = 7.867 Å), and is 8.3 Å thick, with its lowest 57% of atoms held and Si outermost. In rev-vdW-DF2 it had the lowest surface energy of 19 endings of 9 low-index faces that aren't polar, each in its smallest cell, at chemical potentials midway between those of the film's equilibria with its two neighbouring solids. In rev-vdW-DF2's tests of this slab with Cl, CO and an adatom, a finer k-mesh than the energies' moved an energy of adsorption by up to 0.02 eV (1.8%), a wider cell (where the site was the same) by 0.03 eV (2.3%), and more held layers by 0.09 eV (7.4%), where the percentages are of those energies' mean size. Its outer atoms shift off their symmetric places, in patterns that lie within 0.02 eV a cell of one another. The film is taken to be this form of the crystal, though it may grow in another, or be amorphous.", "method": "Plane-wave PAW DFT in our DFT code. rev-vdW-DF2 made the structures and vibrations, from starts that learned potentials proposed, and r²SCAN+rVV10, optB88-vdW and RPBE are single points on those structures. optB88-vdW is close kin to rev-vdW-DF2, so their agreement shows little. RPBE has no dispersion, so it binds large fragments too weakly, to the slab and to each other. A star marks what is adsorbed. Energies are electronic, with no zero-point energy unless they say so. PET-MAD ran with D3 dispersion. The slab is Mo24Si60, with its lowest 48 atoms held, in a cell of 1.24 nm² by 27.5 Å, with a dipole correction. Its k-mesh is 2×2 shifted for structures and 3×3 for energies, which are extrapolated from a Gaussian smearing of 0.2 eV. Each energy had a search for lower electronic states. rev-vdW-DF2's also tested for a magnet, and the other methods have spin only where it found one. In a bond or a structure the slab's atoms are marked (s) and the layer's (l), and z is from the slab's highest atom under the layer alone. Atoms count as bonded within 1.22 times the sum of their covalent radii plus 0.1 Å, and hollows of different stacking aren't told apart. Wavenumbers are with the slab held still, so by the reduced mass the stretch of a bond to one of its atoms is too low, by up to about half where that atom is much the lighter. The layer is held still too, so the stretch of a heavy atom's bond to one of its light atoms can be several times too low. The layer's copies are spectators, and whatever the equation names is added to them. Every structure has that same count, which stay whole on the slab but are arranged anew, and its energy is taken against the layer alone, as its own search arranged it, which needn't be the lowest way. What is added can squeeze the spectators into the rest of a small cell, which can cost more than on a wide face at this coverage. Only a metal atom that is added, bare or in a complex, may bond to spectators, and not if one of its ligands is their like. Any other bond to one counts as another species, and so as another step. Whether such a layer would form, or last at a process's temperature, isn't tested here.", "the_layer_alone_in_rev-vdW-DF2": {"copies_by_their_bonds": {"O to 2 Si": 9, "O to 1 Mo and 2 Si": 6}, "it_rebuilds_the_face": "It moves atoms of the slab by up to about 1.5 Å."}, "known_errors": ["Against 9 binding energies of H, O and small molecules on Ru, Rh and Ir, derived from measurements, the mean absolute error was 0.33 eV (29% of the mean size) in rev-vdW-DF2, 0.49 (43%) in r²SCAN+rVV10, 0.33 (29%) in optB88-vdW and 0.29 (25%) in RPBE. In rev-vdW-DF2, all of them were too strong. RPBE's error is mostly that of NH₃ and two alkanes, which it binds too weakly or not at all. In rev-vdW-DF2, 7 differences between them of over 0.2 eV (0.61 on average) were 25% off, and 100% had the right sign. So rev-vdW-DF2 missed our pass mark (0.2 eV and 25%, with differences under 50% off and 85% right in sign). Trends between faces are barely tested. No measured case had a halogen, a precursor or a large ligand, or was on Mo or a compound.", "In all 26 whole reactions that were checked against tabulated enthalpies (of metal halides, carbonyls and RuO₄), all four methods put the way from the gaseous precursor to the film too far uphill, by a mean 1.6 to 1.9 eV a molecule (47% to 57% of the mean size). Their spread doesn't show this error, and how it's shared among the steps is unknown.", "That check is of clean faces. Among spectators only two values were checked, water's binding among O on Ru and CO's barrier to burning among O on Rh (with 0.44 of a layer, against the measured 0.5), and the mean absolute error was 0.18 eV (20% of the mean size) in rev-vdW-DF2, 0.33 (37%) in r²SCAN+rVV10, 0.18 (21%) in optB88-vdW and 0.27 (30%) in RPBE. These are too few for a pass.", "A lower arrangement may exist. A fragment that is no step's reactant has seldom had such a start.", "Of 161 random states and tops on covered faces, a search twice as long from another seed found one lower by over 0.1 eV for 29 (18%), by 1.12 eV at most, and only a higher one for 25. It found one for 1 of the 2 that had none.", "In 14 random cases with no spin in the narrower cells, VASP's r²SCAN+rVV10 gave the saddles' heights over their two ends within 0.008 eV of this program's on average (1.0% of their mean size), and 0.04 eV at worst."], "search": "The learned potential PET-MAD relaxed 56 starts, and then 72 changes to the lowest. The starts brought the free molecule down onto the layer or into a hole in it, or took its poses from the clean face, so a lower form may lie behind a barrier. Some were set aside, as it bonded to a spectator (19 starts); it broke up (5 starts); one of the slab's atoms left its site (4 starts). Another learned potential relaxed the lowest again. DFT relaxed 6 of the proposed structures.", "reaction": "MoO2Br2(g) → MoO2Br2*", "its_energy_eV": {"covered": {"rev-vdW-DF2": -1.56, "r²SCAN+rVV10": -2.23, "optB88-vdW": -1.85, "RPBE": -0.66, "range": "1.57 eV, 100% of their mean size (0.67 eV without RPBE)", "signs": "agree"}, "clean": {"rev-vdW-DF2": -3.04, "r²SCAN+rVV10": -3.33, "optB88-vdW": -3.1, "RPBE": -1.43}}, "rise_from_the_clean_face_eV": {"rev-vdW-DF2": 1.48, "r²SCAN+rVV10": 1.11, "optB88-vdW": 1.24, "RPBE": 0.77, "range": "0.71 eV, 62% of their mean size (0.37 eV without RPBE)", "signs": "agree"}, "in_rev-vdW-DF2": {"bonded": "O to 1 Si", "bonded_on_the_clean_face": "Mo to 1 Mo and 3 Si; Br to 1 Si; O to 1 Si (×2)", "bonds_to_the_slab_Å": {"O4–Si(s)": [1.61]}, "own_bonds_Å": {"Mo1–Br2": 2.4, "Mo1–Br3": 2.45, "Mo1–O4": 1.91, "Mo1–O5": 1.67}, "bader_charge_e": -0.79, "bader_charges_e": {"Mo1": 2.0, "Br2": -0.35, "Br3": -0.36, "O4": -1.36, "O5": -0.71}, "work_function_eV": {"the_layer_alone": 5.82, "with_it": 5.43}, "moment_of_the_cell_μB": 1.05, "to_the_nearest_spectators_Å": ["O4–O(l) 2.66", "O4–O(l) 2.67", "O4–O(l) 2.75"], "structure_Å": "Mo1 0.00 0.00 3.58; Br2 -1.03 2.14 3.90; Br3 2.00 0.60 2.31; O4 -0.88 -1.12 2.31; O5 0.57 -0.67 5.00; Si(s) -0.95 -1.86 0.88; O(l) 0.49 -1.50 0.06; O(l) -1.28 -3.42 1.02; O(l) -2.04 -1.20 -0.18"}, "notes": ["MoO2Br2* is bound differently on the clean face (Mo to 1 Mo and 3 Si; Br to 1 Si; O to 1 Si (×2)), so the two faces' values are of unlike states."], "doubts": ["Some of these results are doubtful; see the notes after them."], "notes_on_the_results": {"doubts": ["MoO2Br2*, with the layer, moves an atom of the slab by about 1.94 Å, so it doesn't simply lie on the face as that was cut.", "On PET-MAD 11 of 56 starts of MoO2Br2* broke up, so it may split where it reaches the slab, as most of those starts put it in a ready hole in the layer. Its state is only the lowest that stayed whole.", "In rev-vdW-DF2 3 of 5 starts of MoO2Br2* on the clean face didn't stay as they were. The lowest of those became MoO2* + 2 Br*, 1.08 eV below the given state, which may be short-lived."]}, "run_times": ["a search for a fragment's layers with the learned potential PET-MAD (105 atoms): 2,355 s on 16 vCPUs (AMD EPYC).", "anneals by molecular dynamics, and relaxations with a learned potential, and not DFT (99 atoms): 109 s on one shared H100.", "relaxations with a learned potential, and not DFT, 2 runs (99 to 104 atoms): 1 to 2 s each on one shared H100.", "rev-vdW-DF2 relaxation of a slab in our DFT code, 11 runs (99 to 104 atoms): 56 to 389 s each on 16 vCPUs (AMD EPYC, Intel Xeon).", "rev-vdW-DF2 single point on a slab in our DFT code, with a search for lower electronic states, 6 runs (99 to 104 atoms): 22 to 382 s each on 16 vCPUs (AMD EPYC).", "a search for a fragment's poses with the learned potential PET-MAD (89 atoms): 1,101 s on 16 vCPUs (AMD EPYC).", "a search for a fragment's poses among spectators with the learned potential PET-MAD (104 atoms): 1,011 s on 16 vCPUs (AMD EPYC).", "r²SCAN+rVV10 single point on a slab in our DFT code, with a search for lower electronic states, 3 runs (99 to 104 atoms): 141 to 201 s each on 16 vCPUs (AMD EPYC).", "optB88-vdW single point on a slab in our DFT code, with a search for lower electronic states, 3 runs (99 to 104 atoms): 59 to 87 s each on 16 vCPUs (AMD EPYC, Intel Xeon).", "RPBE single point on a slab in our DFT code, with a search for lower electronic states, 3 runs (99 to 104 atoms): 47 to 96 s each on 16 vCPUs (AMD EPYC, Intel Xeon).", "rev-vdW-DF2 single point on a slab in our DFT code, with a search for lower electronic states (104 atoms): 327 s on 32 vCPUs (AMD EPYC).", "rev-vdW-DF2 force constants of an adsorbate by finite differences in our DFT code (104 atoms): 637 s on 16 vCPUs (AMD EPYC).", "r²SCAN+rVV10 single point on a slab in our DFT code, with a search for lower electronic states (104 atoms): 1,163 s on 32 vCPUs (Intel Xeon).", "optB88-vdW single point on a slab in our DFT code, with a search for lower electronic states (104 atoms): 734 s on 32 vCPUs (Intel Xeon).", "RPBE single point on a slab in our DFT code, with a search for lower electronic states (104 atoms): 349 s on 32 vCPUs (Intel Xeon).", "rev-vdW-DF2 relaxation with a molecule's height held in our DFT code, with the learned potential PET-MAD choosing the steps (104 atoms): 574 s on 16 vCPUs (Intel Xeon)."]}